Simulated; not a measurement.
{"material": "amorphous La₅₅Hf₂₇Zr₁₈ oxide", "family": "amorphous high-κ oxides", "design": {"base": "La", "second": "Hf", "second_percent": 27, "third": "Zr", "third_percent": 18, "fourth": null, "fourth_percent": 0, "nitrogen": 0}, "nominal_atomic_percent": {"Hf": 9.91, "La": 20.18, "O": 63.3, "Zr": 6.61}, "method": "One cell of this glass, which learned potentials quenched from the melt and DFT then relaxed. One cell's values scatter about the glass's. Springs kept the hot anions from pairing. So fast a quench leaves more disorder than a real glass has, and the composition may really crystallise or unmix. VASP then calculated the cells in r²SCAN+rVV10 at one k-point, without spin. A cell counts as relaxed if no force is over 0.15 eV/Å. A learned potential proposes how the ions follow a strain or a field, and directions in which it slides are pinned. That can leave one cell's modulus a fifth too high. The moduli are Voigt's averages, an upper bound. Neighbours are counted within 1.32 times the cation's usual distance to its three nearest anions, and their means are over the cations. The mean bond length averages each kind of bond's median. The formation energy is from the elements' crystals and molecules, whose runs had their own cutoff and k-meshes, with no correction. The electrons' responses are plain r²SCAN's. The spectrum is of independent electrons on a finer mesh, with the empty bands raised by HSE06's shift. Tauc's line is fitted where α is 30,000 to 200,000 per cm, and no gap is given where it ends well below the cells' lowest transitions. The index is at 633 nm, from ε∞ in a finite field, with that spectrum's dispersion.", "check_against_measurements": {"summary": "Against measurements on dense films and bulk glasses of oxides and oxynitrides, this method's mean error, and its root-mean-square error in a change, were: density 1% low and 5% (45 cases); Young's modulus 18% low and 21% (29 cases); index 1% high and 3% (34 cases); dielectric constant κ 3% low and 37% (76 cases); Tauc gap 13% low and 23% (31 cases, and 1 with no value). Over amorphous materials of all sorts, they were 1% high and 2% for 50 bond lengths, and 1% high and 13% for 53 coordination numbers. No formation energy or thermal conductivity was compared.", "properties": {"density": {"bar": "met", "least_change_taken_as_resolved": "12%"}, "Young's modulus": {"bar": "missed, with an error in a change of 21% (23% among films), against a bar of 11% and 64% for predicting no change", "least_change_taken_as_resolved": "26%"}, "refractive index": {"bar": "missed, with an error in a change of 4.1% among films, against a bar of 3.5% and 19% for predicting no change", "least_change_taken_as_resolved": "7%"}, "dielectric constant κ": {"bar": "missed, with an error in a change of 37% (45% among films), against a bar of 15% and 90% for predicting no change", "least_change_taken_as_resolved": "57%"}, "Tauc gap": {"bar": "missed, with an error in a change of 23%, against a bar of 9% and 39% for predicting no change", "least_change_taken_as_resolved": "26%"}, "mean bond length": {"bar": "missed, with an error in a change of 2.7% among films, against a bar of 2% and 22% for predicting no change", "least_change_taken_as_resolved": "4%"}, "mean coordination number": {"bar": "missed, with an error in a change of 13% (15% among films), against a bar of 10% and 69% for predicting no change", "least_change_taken_as_resolved": "17%"}}}, "known_limit": "In the comparison with measurements, five of nine films with much La or Zr had a calculated κ of 1.6 to 1.8 times the measured one, though two of LaLuO₃ had a third too little. So a rise in κ that comes from adding either may not be real.", "atoms_in_the_cell": {"Hf": 10, "La": 20, "O": 62, "Zr": 6}, "density_g_per_cm3": 6.817, "youngs_modulus_gpa": 101.42, "mean_coordination": 6.417, "mean_bond_length_angstrom": 2.33, "formation_energy_ev_per_atom": -3.729, "static_dielectric_constant": 22.772, "refractive_index": 2.072, "tauc_gap_ev": 5.295, "bulk_modulus_gpa": 95.158, "shear_modulus_gpa": 38.348, "electronic_dielectric_constant": 4.162, "hse06_gap_between_levels_at_gamma_ev": 5.065, "failures": [], "structure_from_the_learned_potential": {"cubic_cell_side_angstrom": 11.523, "positions_angstrom": {"Hf": [[2.504, 10.985, 8.877], [10.342, 10.311, 3.933], [1.266, 0.89, 5.312], [4.922, 7.155, 2.409], [8.882, 4.711, 5.384], [1.943, 9.103, 3.488], [2.455, 3.877, 6.397], [7.557, 1.362, 2.623], [1.995, 0.367, 1.933], [5.399, 5.739, 8.312]], "La": [[4.197, 2.521, 3.615], [0.64, 3.878, 3.274], [7.965, 9.407, 0.751], [4.751, 11.506, 6.447], [10.873, 10.16, 7.484], [10.932, 2.592, 8.078], [9.979, 7.109, 2.876], [3.735, 7.903, 6.168], [11.46, 6.917, 6.094], [8.293, 1.174, 5.828], [7.917, 11.375, 9.245], [7.463, 8.029, 5.414], [1.724, 6.137, 9.001], [0.358, 9.379, 0.081], [8.844, 7.082, 8.87], [10.398, 5.261, 0.109], [5.057, 4.268, 0.305], [5.527, 10.328, 3.403], [4.921, 0.382, 0.002], [4.66, 8.375, 10.475]], "O": [[3.807, 1.098, 8.779], [0.172, 0.093, 1.039], [5.412, 7.927, 4.169], [6.196, 2.82, 2.032], [0.068, 3.001, 0.973], [9.425, 10.954, 11.199], [6.466, 10.117, 5.718], [5.816, 5.401, 2.377], [10.658, 5.171, 4.711], [8.912, 6.324, 6.617], [9.749, 7.593, 0.375], [8.926, 2.077, 1.348], [2.094, 5.883, 6.604], [11.237, 7.302, 8.317], [6.144, 1.045, 4.274], [1.789, 1.823, 3.334], [9.152, 3.183, 6.632], [4.223, 6.507, 0.483], [3.231, 1.66, 5.647], [6.419, 1.273, 7.579], [0.757, 10.164, 9.45], [1.51, 8.312, 5.304], [1.01, 10.974, 3.768], [6.782, 11.402, 1.572], [2.912, 7.353, 2.702], [3.522, 9.94, 4.557], [2.698, 1.474, 0.284], [11.461, 8.912, 2.781], [8.113, 3.181, 4.029], [9.549, 0.5, 7.738], [5.852, 6.787, 6.693], [9.536, 4.92, 2.117], [6.343, 10.148, 10.549], [6.095, 2.28, 10.387], [2.277, 9.92, 1.625], [8.833, 9.302, 8.465], [4.288, 4.325, 9.659], [0.241, 1.838, 10.17], [10.791, 0.116, 5.448], [1.435, 3.811, 8.253], [0.677, 2.749, 5.783], [2.811, 4.161, 1.215], [0.483, 5.981, 2.02], [8.871, 0.191, 3.653], [7.96, 5.949, 3.98], [6.754, 4.121, 8.468], [1.38, 0.143, 7.199], [3.841, 7.043, 8.594], [7.593, 4.537, 0.223], [9.051, 1.939, 10.003], [10.057, 8.933, 5.37], [6.48, 6.789, 9.607], [3.585, 9.818, 7.71], [2.678, 4.213, 4.405], [1.136, 5.01, 10.937], [3.449, 10.374, 10.548], [4.054, 0.476, 2.325], [5.728, 8.661, 1.428], [1.821, 7.58, 11.097], [9.526, 4.681, 9.525], [8.654, 9.07, 3.026], [4.369, 3.928, 7.077]], "Zr": [[2.188, 6.186, 0.982], [1.546, 2.999, 11.192], [5.108, 2.649, 8.549], [10.287, 1.259, 0.113], [7.634, 4.444, 2.433], [7.893, 3.549, 10.028]]}}, "structure_relaxed_by_dft": {"cubic_cell_side_angstrom": 11.412, "positions_angstrom": {"Hf": [[2.416, 10.668, 8.718], [10.322, 10.431, 3.584], [1.213, 0.969, 5.261], [4.978, 7.184, 2.494], [8.719, 4.76, 5.338], [1.966, 9.041, 3.473], [2.393, 3.78, 6.483], [7.452, 1.497, 2.352], [1.886, 0.413, 1.964], [5.484, 5.73, 8.167]], "La": [[4.118, 2.78, 3.46], [0.563, 3.906, 3.297], [7.905, 9.376, 0.622], [4.549, 11.382, 6.36], [10.692, 10.108, 7.211], [10.56, 2.599, 8.019], [9.921, 7.166, 2.824], [3.682, 7.721, 6.024], [11.304, 6.871, 6.117], [8.087, 1.168, 5.568], [7.728, 11.285, 9.007], [7.548, 8.218, 5.589], [1.668, 6.108, 9.075], [0.354, 9.258, 0.042], [8.812, 7.022, 8.973], [10.476, 5.105, 0.131], [5.06, 4.407, 0.249], [5.503, 10.378, 3.313], [4.678, 0.424, 11.356], [4.663, 8.32, 10.362]], "O": [[3.76, 0.85, 8.592], [11.265, 0.0, 1.431], [5.5, 8.02, 4.211], [6.104, 2.954, 1.795], [0.066, 2.876, 0.604], [9.433, 10.73, 10.886], [6.596, 10.354, 5.615], [5.74, 5.392, 2.525], [10.555, 5.128, 4.782], [8.813, 6.277, 6.657], [9.742, 7.539, 0.274], [8.657, 2.276, 0.821], [1.927, 5.776, 6.732], [11.087, 7.041, 8.383], [6.145, 1.2, 3.991], [1.677, 1.897, 3.363], [8.792, 3.213, 6.569], [4.254, 6.545, 0.539], [3.175, 1.84, 5.694], [6.241, 1.329, 7.371], [0.682, 9.783, 9.168], [1.511, 8.201, 5.274], [1.08, 10.88, 3.809], [6.675, 11.375, 1.417], [3.0, 7.307, 2.859], [3.54, 9.881, 4.571], [2.348, 1.164, 0.179], [0.058, 8.842, 2.664], [8.03, 3.253, 3.886], [9.38, 0.489, 7.495], [5.89, 6.672, 6.539], [9.605, 4.867, 2.151], [6.242, 10.057, 10.336], [6.324, 1.758, 10.167], [2.344, 9.89, 1.645], [8.595, 9.057, 7.932], [3.801, 3.015, 10.256], [0.296, 1.412, 9.836], [10.641, 0.288, 5.225], [1.449, 3.605, 8.51], [0.611, 2.795, 5.916], [3.09, 4.225, 1.682], [0.553, 5.959, 2.133], [8.893, 0.471, 3.303], [7.966, 6.08, 3.912], [6.336, 4.114, 9.173], [1.471, 11.355, 6.959], [3.871, 6.747, 8.619], [7.57, 4.774, 0.316], [9.067, 1.772, 9.741], [10.006, 8.939, 5.106], [6.471, 6.883, 9.478], [3.615, 9.498, 7.636], [2.599, 4.299, 4.566], [1.477, 4.827, 11.009], [3.278, 10.159, 10.436], [3.927, 0.666, 2.315], [5.719, 8.678, 1.436], [1.742, 7.44, 11.129], [9.403, 4.404, 9.55], [8.713, 9.233, 2.783], [4.292, 4.026, 7.417]], "Zr": [[2.278, 6.07, 1.153], [1.7, 2.788, 10.539], [5.052, 2.467, 8.608], [10.31, 1.193, 11.387], [7.606, 4.577, 2.392], [7.87, 3.256, 10.361]]}}, "run_times": ["melt and quench on the learned potential PET-MAD-S 1.6 (with VASP's single points, to correct its pressure), 6 runs (98 to 101 atoms): 8,328 to 14,614 s each on 4 vCPUs (AMD EPYC).", "r²SCAN+rVV10 relaxation in VASP, 6 runs (98 to 101 atoms): 490 to 8,984 s each on 16 vCPUs (AMD EPYC, Intel Xeon).", "r²SCAN response to a field in VASP, 4 runs (98 to 101 atoms): 2,161 to 4,485 s each on 16 vCPUs (AMD EPYC, Intel Xeon).", "r²SCAN+rVV10 force constants in VASP, 4 runs (98 to 101 atoms): 813 to 2,324 s each on 16 vCPUs (AMD EPYC, Intel Xeon).", "r²SCAN+rVV10 elastic constants in VASP, 6 runs (98 to 101 atoms): 2,057 to 4,675 s each on 16 vCPUs (AMD EPYC, Intel Xeon).", "HSE06 levels in VASP, 4 runs (98 to 101 atoms): 388 to 651 s each on 16 vCPUs (AMD EPYC, Intel Xeon).", "r²SCAN optical spectrum in VASP, 4 runs (98 to 101 atoms): 1,028 to 1,644 s each on 16 vCPUs (AMD EPYC).", "r²SCAN response to a field in VASP (again, by damped steps, as the Born charges had missed their sum rule) (101 atoms): 3,292 s on 16 vCPUs (Intel Xeon)."]}